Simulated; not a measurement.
{"formula": "SnBi2Se", "space_group": "P2_1/m", "property": "electric field gradients and quadrupole couplings", "method": {"name": "r²SCAN+rVV10", "program": "dft", "known_error": "In our tests on 74 crystals, 83 quadrupole couplings of various elements lay typically 10% from the measured ones, and within 25% four times in five, though small ones can be far off."}, "notes": ["Spin–orbit coupling is left out, which can move the gradients at and beside Sn and Bi. In our tests it moved some heavy elements' by next to nothing, and Bi's in Bi₂Se₃ by over half."], "caution": "Some of these results are doubtful; see the notes after them.", "values": {"sites": null}, "structure": {"cell": {"a": 4.536, "b": 4.391, "c": 12.486, "beta": 91.86}, "sites": [["Sn", "2e", 0.1827, 0.25, 0.1162], ["Bi", "2e", 0.7221, 0.25, 0.3524], ["Bi", "2e", 0.7726, 0.25, 0.5961], ["Se", "2e", 0.2258, 0.25, 0.8988]], "relaxed_in": "r²SCAN+rVV10", "starting_structure": "a calculated one from the Alexandria database"}, "ground_state": {"method": "r²SCAN+rVV10", "program": "dft", "energy_above_hull_meV_per_atom": 85, "magnetic_order": "none"}, "notes_on_the_results": {"notes": ["The gradients are for atoms at rest. Vzz is the tensor's principal value of largest size, in 10²¹ V/m², and η its asymmetry. C_Q is the size of eQVzz/h, for ²⁰⁹Bi, which has spin 9/2 and Q = −422 mb (arXiv:2503.19488). A site's number counts its element's sites in the structure's order. None is given as a value, since a gradient at Bi didn't settle.", "At Bi1, Vzz = +10.2 at 29° to its shortest bond (to Bi) and η = 0.26, so ²⁰⁹Bi has C_Q = 104 MHz and its highest NQR line at 17.2 MHz. A coarser mesh of k-points changes it by 6%.", "The gradient at Bi2 didn't settle, since its Vzz of about +4.80 changes by 1.27 on a coarser mesh of k-points.", "By Löwdin's projections, Bi1's p orbital along the axis of Vzz holds 1.00 electrons, and the two across it 1.05 each on average. These counts move charge from anions to cations, so they compare only between sites with like neighbours, and to about 0.03 electron. In our tests an imbalance of under 0.2 electron followed the gradient poorly.", "Vzz at other sites: Sn −15.7, Se −3.79 (with η = 0.99, so of unsure sign).", "At another element's site that isn't called unsure, a coarser mesh of k-points may change the gradient by up to a quarter, or by 0.04 × 10²¹ V/m² where it is small."]}, "run_times": {"this_property": ["r²SCAN+rVV10 single point with electric field gradients, 2 runs (8 atoms, 800 eV cutoff): 56 s (756 k-points) and 2.0 min (1,620 k-points) on 16 vCPUs (AMD EPYC).", "r²SCAN+rVV10 single point (8 atoms, 378 k-points): 22 s on 16 vCPUs (Intel Xeon).", "Together these used 53 vCPU-minutes."]}}